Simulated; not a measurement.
{"material": "amorphous Ge₄₃Si₂₁S₃₆", "family": "infrared chalcogenide glasses", "design": {"base": "Ge", "second": "Si", "second_percent": 21, "third": "S", "third_percent": 36, "fourth": null, "fourth_percent": 0}, "nominal_atomic_percent": {"Ge": 43.0, "S": 36.0, "Si": 21.0}, "method": "One cell of this glass, which learned potentials quenched from the melt and DFT then relaxed. One cell's values scatter about the glass's. The melts were cooled under a load, which was chosen to bring six trial glasses near their measured densities. So fast a quench leaves more disorder than a real glass has, and the composition may really crystallise or unmix. VASP then calculated the cells in r²SCAN+rVV10 at one k-point, without spin. A cell counts as relaxed if no force is over 0.15 eV/Å. A learned potential proposes how the ions follow a strain or a field, and directions in which it slides are pinned. That can leave one cell's modulus a fifth too high. The moduli are Voigt's averages, an upper bound. Neighbours are counted within 0.4 Å of the sum of their covalent radii but not across four-membered rings, and their means are over the atoms. The mean bond length averages each kind of bond's median. The formation energy is from the elements' crystals and molecules, whose runs had their own cutoff and k-meshes, with no correction. The electrons' responses are plain r²SCAN's. The spectrum is of independent electrons on a finer mesh, with the empty bands raised by HSE06's shift. Tauc's line is fitted where α is 100,000 to 400,000 per cm. The index is at 1550 nm, from that spectrum alone. The index leaves out the defects' absorption, below the Tauc gap or under 0.25 eV in r²SCAN. A nearly gapless cell's index can be a fifth from the others'.", "check_against_measurements": {"summary": "Against measurements on chalcogenide films and glasses, this method's mean error, and its root-mean-square error in a change, were: density 3% low and 4% (32 cases, and 1 with no value); Young's modulus 14% low and 20% (32 cases); index 7% high and 11% (18 cases); dielectric constant κ 4% high and 24% (8 cases, and 2 with no value); Tauc gap 22% low and 29% (27 cases). Over amorphous materials of all sorts, they were 1% high and 2% for 50 bond lengths, and 1% high and 13% for 53 coordination numbers. Between like materials the Tauc gap did no better than predicting no change. There were too few cases to judge dielectric constant κ. No formation energy or thermal conductivity was compared.", "properties": {"density": {"bar": "met", "least_change_taken_as_resolved": "10%"}, "Young's modulus": {"bar": "missed, with an error in a change of 20%, against a bar of 13% and 44% for predicting no change", "least_change_taken_as_resolved": "22%"}, "refractive index": {"bar": "missed, with an error in a change of 11%, against a bar of 3.5% and 22% for predicting no change", "least_change_taken_as_resolved": "13%"}, "mean bond length": {"bar": "missed, with an error in a change of 2.7% among films, against a bar of 2% and 22% for predicting no change", "least_change_taken_as_resolved": "4%"}, "mean coordination number": {"bar": "missed, with an error in a change of 13% (15% among films), against a bar of 10% and 69% for predicting no change", "least_change_taken_as_resolved": "17%"}}, "failed": {"Tauc gap, between like materials": "an error in a change of 29%, against a bar of 9% and 24% for predicting no change"}}, "atoms_in_the_cell": {"Ge": 43, "S": 36, "Si": 21}, "density_g_per_cm3": 3.545, "youngs_modulus_gpa": 58.452, "mean_coordination": 3.3, "mean_bond_length_angstrom": 2.348, "formation_energy_ev_per_atom": -0.178, "static_dielectric_constant": 14.225, "refractive_index": 3.302, "tauc_gap_ev": 1.087, "bulk_modulus_gpa": 38.636, "shear_modulus_gpa": 23.421, "electronic_dielectric_constant": 9.921, "hse06_gap_between_levels_at_gamma_ev": 1.091, "failures": [], "structure_from_the_learned_potential": {"cubic_cell_side_angstrom": 13.236, "positions_angstrom": {"Ge": [[11.69, 12.075, 5.617], [7.015, 6.374, 11.157], [3.53, 11.237, 3.468], [12.767, 9.997, 6.522], [8.38, 1.073, 4.545], [1.088, 2.203, 9.56], [7.027, 2.839, 5.659], [12.908, 5.034, 4.187], [11.497, 4.631, 7.807], [2.382, 7.624, 4.766], [1.474, 5.587, 5.734], [8.974, 1.858, 2.246], [0.097, 7.033, 0.895], [0.434, 9.043, 4.411], [3.494, 4.525, 6.72], [2.725, 8.059, 10.511], [0.253, 1.432, 11.795], [12.47, 7.223, 3.177], [1.085, 10.018, 0.796], [11.95, 2.395, 8.631], [1.148, 6.09, 9.993], [4.519, 2.525, 5.6], [2.676, 4.258, 9.108], [11.474, 8.024, 7.402], [8.901, 7.375, 6.79], [13.187, 3.336, 2.454], [9.551, 1.786, 8.985], [3.907, 9.87, 7.801], [1.517, 10.797, 7.957], [4.411, 8.179, 6.031], [1.157, 1.517, 3.692], [12.247, 1.098, 6.587], [5.32, 9.612, 4.206], [12.976, 12.705, 3.496], [5.338, 11.837, 7.256], [6.894, 11.199, 5.372], [9.127, 12.332, 5.945], [12.224, 9.061, 12.884], [9.16, 5.297, 8.399], [0.078, 6.325, 7.711], [5.664, 6.048, 6.662], [1.995, 0.109, 8.502], [3.926, 0.595, 7.006]], "S": [[2.218, 4.271, 12.555], [7.669, 3.688, 2.094], [10.966, 9.904, 1.497], [9.135, 12.666, 12.543], [1.435, 1.168, 0.571], [7.114, 12.408, 9.43], [4.527, 9.218, 9.837], [6.632, 12.804, 3.65], [10.791, 2.121, 5.094], [7.647, 2.558, 12.272], [3.337, 7.145, 2.724], [9.582, 5.367, 4.607], [8.374, 9.638, 11.346], [5.482, 4.836, 11.913], [3.603, 7.762, 12.613], [10.513, 11.485, 9.21], [2.7, 11.263, 13.072], [10.97, 8.212, 9.648], [3.193, 12.037, 5.613], [6.438, 6.186, 3.752], [11.965, 4.594, 12.412], [5.783, 11.531, 12.498], [13.05, 12.509, 11.331], [11.627, 13.132, 1.743], [5.665, 6.215, 9.081], [8.97, 6.988, 1.384], [1.092, 9.875, 10.177], [8.029, 9.261, 7.922], [3.731, 3.452, 2.168], [0.995, 1.946, 5.925], [4.561, 1.661, 12.448], [6.22, 9.112, 2.188], [3.283, 12.7, 10.244], [9.163, 4.939, 10.7], [6.097, 2.712, 9.038], [9.047, 8.772, 4.131]], "Si": [[9.018, 12.783, 8.411], [7.895, 3.251, 7.898], [3.008, 2.582, 0.362], [10.394, 8.183, 2.523], [11.287, 2.028, 1.617], [7.632, 11.628, 11.44], [5.636, 0.164, 0.371], [11.14, 4.203, 5.499], [9.427, 9.636, 9.466], [4.743, 13.123, 2.575], [3.591, 1.76, 3.48], [7.706, 4.474, 4.059], [1.151, 10.815, 2.996], [11.407, 2.529, 12.521], [1.772, 11.659, 11.264], [7.91, 0.878, 0.315], [2.26, 7.94, 1.041], [7.649, 7.724, 2.867], [0.422, 4.709, 0.488], [4.988, 4.362, 9.909], [9.426, 2.764, 11.157]]}}, "structure_relaxed_by_dft": {"cubic_cell_side_angstrom": 13.161, "positions_angstrom": {"Ge": [[11.595, 11.985, 5.631], [6.885, 6.344, 11.144], [3.508, 11.162, 3.42], [12.688, 9.927, 6.517], [8.363, 1.091, 4.551], [1.062, 2.176, 9.52], [7.016, 2.876, 5.629], [12.852, 5.019, 4.17], [11.401, 4.644, 7.797], [2.378, 7.596, 4.76], [1.479, 5.561, 5.713], [8.913, 1.858, 2.249], [0.154, 6.985, 0.885], [0.448, 9.002, 4.395], [3.499, 4.544, 6.704], [2.826, 7.983, 10.458], [0.231, 1.397, 11.761], [12.401, 7.208, 3.156], [1.126, 9.972, 0.774], [11.852, 2.398, 8.591], [1.133, 6.051, 9.974], [4.509, 2.545, 5.579], [2.629, 4.171, 9.078], [11.378, 7.937, 7.319], [8.803, 7.338, 6.693], [13.109, 3.324, 2.46], [9.484, 1.759, 8.95], [3.932, 9.838, 7.768], [1.537, 10.713, 7.907], [4.404, 8.113, 6.026], [1.135, 1.518, 3.711], [12.151, 1.08, 6.582], [5.248, 9.484, 4.085], [12.867, 12.641, 3.528], [5.238, 11.765, 7.001], [6.853, 11.119, 5.187], [9.004, 12.252, 5.951], [12.191, 8.997, 12.767], [9.057, 5.335, 8.397], [0.104, 6.296, 7.678], [5.693, 5.981, 6.647], [1.976, 0.085, 8.44], [3.904, 0.62, 6.957]], "S": [[2.194, 4.239, 12.49], [7.554, 3.661, 2.062], [10.927, 9.899, 1.44], [9.119, 12.55, 12.538], [1.394, 1.147, 0.623], [7.082, 12.322, 9.446], [4.586, 9.267, 9.815], [6.666, 12.724, 3.504], [10.752, 2.109, 5.044], [7.523, 2.464, 12.187], [3.412, 7.165, 2.745], [9.599, 5.326, 4.388], [8.362, 9.528, 11.311], [5.395, 4.767, 11.895], [3.674, 7.779, 12.578], [10.484, 11.394, 9.204], [2.728, 11.239, 12.978], [10.943, 8.11, 9.593], [3.151, 11.97, 5.557], [6.39, 6.191, 3.699], [11.858, 4.577, 12.336], [5.761, 11.433, 12.435], [12.966, 12.408, 11.279], [11.522, 13.051, 1.763], [5.537, 6.17, 9.086], [8.941, 6.973, 1.298], [1.106, 9.816, 10.064], [8.006, 9.229, 7.86], [3.698, 3.452, 2.181], [0.979, 1.963, 5.947], [4.496, 1.638, 12.379], [6.22, 9.101, 2.062], [3.284, 12.662, 10.183], [9.058, 4.908, 10.707], [6.033, 2.658, 8.971], [8.99, 8.762, 4.054]], "Si": [[8.964, 12.65, 8.419], [7.85, 3.261, 7.88], [2.961, 2.559, 0.389], [10.341, 8.182, 2.446], [11.221, 2.026, 1.634], [7.629, 11.521, 11.405], [5.577, 0.138, 0.358], [11.062, 4.2, 5.473], [9.403, 9.536, 9.427], [4.727, 13.05, 2.556], [3.573, 1.755, 3.475], [7.674, 4.498, 3.995], [1.12, 10.78, 2.978], [11.306, 2.519, 12.456], [1.778, 11.595, 11.179], [7.854, 0.825, 0.338], [2.294, 7.906, 1.066], [7.617, 7.705, 2.777], [0.393, 4.669, 0.482], [4.936, 4.28, 9.89], [9.316, 2.732, 11.124]]}}, "run_times": ["melt and quench on a learned NEP in LAMMPS, and an anneal on PET-MAD-S 1.6, 6 runs (100 atoms): 1,451 to 1,481 s each on 4 vCPUs (AMD EPYC).", "r²SCAN+rVV10 relaxation in VASP, 6 runs (100 atoms): 286 to 1,272 s each on 16 vCPUs (AMD EPYC, Intel Xeon).", "r²SCAN response to a field in VASP, 2 runs (100 atoms): 1,185 to 2,163 s each on 16 vCPUs (AMD EPYC).", "r²SCAN+rVV10 force constants in VASP, 2 runs (100 atoms): 386 to 551 s each on 16 vCPUs (AMD EPYC).", "r²SCAN+rVV10 elastic constants in VASP, 6 runs (100 atoms): 746 to 1,012 s each on 16 vCPUs (AMD EPYC, Intel Xeon).", "HSE06 levels in VASP, 4 runs (100 atoms): 118 to 162 s each on 16 vCPUs (AMD EPYC, Intel Xeon).", "r²SCAN optical spectrum in VASP, 4 runs (100 atoms): 278 to 536 s each on 16 vCPUs (AMD EPYC, Intel Xeon).", "r²SCAN response to a field in VASP, with no result, 2 runs: 44 to 106 s each on 16 vCPUs (AMD EPYC, Intel Xeon)."]}